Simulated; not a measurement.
{"material": "amorphous P₅Te₄₉Se₄₆", "nominal_atomic_percent": {"P": 5.0, "Se": 46.0, "Te": 49.0}, "how_its_cells_were_made": "A learned potential (a NEP) cooled 6 melts of about 99 atoms (starting temperature 1200 K) at 0.7 K/ps, under 0.3 GPa, and another, PET-MAD, annealed them. VASP, in r²SCAN+rVV10 without spin, then relaxed each glass's atoms and volume at 0 K. The melts were cooled under a load, which was chosen to bring six trial glasses near their measured densities. So fast a quench leaves more disorder than a real glass has, and the composition may really crystallise or unmix.", "cell": "Number 4 of 6. One cell's values scatter about the glass's.", "atoms_in_the_cell": {"P": 6, "Se": 46, "Te": 49}, "structure": {"method": "A learned potential's quench, last relaxed in r²SCAN+rVV10 by our DFT code.", "cubic_cell_side_angstrom": 14.93, "positions_angstrom": {"P": [[11.12, 14.35, 10.15], [5.56, 1.05, 6.77], [1.3, 14.13, 0.25], [4.22, 9.6, 11.6], [13.06, 1.12, 0.56], [13.62, 11.85, 10.47]], "Se": [[5.05, 13.99, 7.75], [0.04, 3.96, 6.85], [4.37, 9.89, 2.3], [11.56, 10.89, 4.85], [4.45, 11.62, 10.63], [11.09, 0.59, 11.92], [2.1, 12.47, 1.57], [12.17, 4.61, 10.01], [3.77, 2.22, 6.16], [12.59, 13.94, 0.9], [2.47, 2.38, 11.51], [6.6, 0.47, 4.86], [11.84, 4.23, 14.91], [9.17, 14.67, 9.1], [0.7, 10.94, 5.96], [6.07, 6.46, 8.35], [13.86, 10.68, 1.28], [14.71, 4.92, 12.13], [12.79, 14.52, 5.11], [11.32, 12.1, 10.21], [13.4, 6.7, 13.14], [8.59, 6.05, 6.79], [2.89, 8.47, 10.34], [7.66, 10.9, 3.77], [6.76, 2.17, 8.18], [12.92, 0.24, 9.0], [0.47, 5.15, 8.79], [13.9, 12.8, 12.5], [13.25, 3.16, 11.69], [8.37, 2.93, 2.14], [2.25, 1.2, 1.06], [13.78, 1.99, 2.48], [6.0, 7.16, 4.63], [7.9, 12.23, 13.11], [4.78, 2.49, 12.13], [13.57, 9.66, 10.95], [1.53, 9.73, 4.11], [11.02, 2.04, 0.09], [3.23, 9.97, 13.65], [5.01, 4.19, 2.25], [10.19, 5.98, 12.21], [10.53, 3.33, 8.96], [6.2, 8.78, 12.0], [7.59, 11.53, 9.05], [1.61, 13.91, 9.44], [14.54, 1.74, 13.99]], "Te": [[11.39, 3.07, 6.55], [11.04, 9.15, 8.11], [0.5, 14.82, 11.66], [2.89, 2.08, 8.87], [8.82, 7.66, 13.61], [8.2, 9.42, 1.66], [11.25, 10.35, 1.23], [0.03, 5.53, 4.8], [13.57, 13.44, 7.26], [8.91, 1.67, 5.91], [1.97, 0.08, 4.87], [5.52, 12.48, 5.67], [9.83, 9.77, 12.18], [6.92, 0.92, 0.54], [6.06, 0.52, 11.21], [4.66, 5.88, 13.19], [0.71, 7.92, 13.51], [10.66, 13.23, 4.3], [0.35, 13.32, 3.28], [6.93, 4.33, 3.9], [5.92, 13.79, 13.5], [6.96, 4.78, 14.39], [9.16, 7.07, 2.84], [14.29, 8.84, 3.05], [2.81, 4.43, 14.59], [8.08, 13.7, 1.76], [13.1, 7.79, 6.72], [10.69, 5.55, 5.33], [9.61, 6.98, 8.99], [6.81, 9.36, 7.93], [1.99, 11.41, 9.84], [12.36, 9.9, 13.35], [9.95, 13.26, 14.66], [10.23, 1.68, 3.46], [5.41, 9.31, 0.0], [0.38, 9.11, 7.73], [9.24, 9.97, 5.69], [4.4, 10.25, 6.79], [1.45, 6.56, 0.87], [2.6, 4.81, 3.72], [12.85, 4.56, 2.33], [2.63, 13.72, 13.09], [11.66, 7.4, 1.59], [8.53, 3.93, 12.33], [4.41, 5.78, 6.6], [4.26, 7.29, 2.78], [9.15, 12.76, 7.32], [3.05, 4.83, 9.06], [3.84, 0.5, 2.86]]}}, "density": {"method": "The volume that VASP's r²SCAN+rVV10 gave after the learned potential's quench.", "known_error": "It was about 4% under the measured density in 32 chalcogenide glasses and films.", "g_per_cm3": 5.03}, "thermal_conductivity": {"method": "Calculated by the harmonic theory of Allen and Feldman, in r²SCAN+rVV10 without spin, by our plane-wave PAW DFT code. That relaxed the cell's atoms again at its volume, to 0.003 eV/Å, and found its force constants by perturbation theory, at 300 eV and Γ. They were interpolated to 4×4×4 wavevectors. The long-ranged forces of the Born charges are left out in this cell, where the filled and empty levels at that k-point, which may be a defect's, lie within 0.5 eV, and the levels there are smeared by 0.05 eV. A mode's diffusivity sums its couplings to the others by the heat flux, and we gave that sum's delta function a Gaussian's standard deviation of 0.29 meV, which is four spacings of the lower half of the modes. The modes have Bose–Einstein statistics, and the structure is frozen at every temperature. Anharmonicity, the long free paths of sound waves, any electrons' heat and a film's interfaces are left out.", "known_error": "It usually reads low, and it failed its check on changes. For about 35 chalcogenide glasses and films at room temperature, it gave a median of about 0.75 of the measured value, and 0.6 to 1.15 for eight in ten. Most bulk selenides read about 0.7, as did Ge₂Sb₂Te₅, the best-measured film, while one laboratory's films and two Te-rich glasses mostly read high. It followed the changes among bulk Ge–Ga–Se glasses, but among like tellurides it did worse than assuming none. Other temperatures are unchecked, and many such glasses soften or crystallise below 600 K.", "at_300_k_w_per_m_k": 0.127, "along_x_y_and_z_at_300_k_w_per_m_k": [0.132, 0.117, 0.133], "by_temperature_w_per_m_k": {"100 K": 0.121, "150 K": 0.125, "200 K": 0.126, "250 K": 0.127, "300 K": 0.127, "400 K": 0.128, "500 K": 0.128, "600 K": 0.128}}, "run_times": ["r²SCAN+rVV10 relaxation, perturbation theory and Allen–Feldman sums in our DFT code (101 atoms): 3,464 s on 16 vCPUs (AMD EPYC)."]}